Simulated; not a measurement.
{"formula": "C12H32Cl2CuN4O8", "space_group": "P-1", "property": "relaxed structure and formation energy", "method": {"name": "r²SCAN+rVV10", "program": "dft", "known_error": "On molecular and organic crystals with hydrogen in our tests, none with a Hubbard U, it put 14 formation energies 0.1 eV per atom below their measured enthalpies, and made volumes 5% too small, on average. Its competing phases and elements may have used any of our builds. Put on one zero, their energies agreed within 0.13 meV per atom in nine of ten, but about one magnetic run in fifty ended in another state."}, "notes": ["The hull is built from a list of measured and predicted phases of these elements, in the same method. Most of those were relaxed by a learned potential and then loosely by DFT, which in a few left the potential's cell as it was.", "In our tests the cohesive energies of 22 transition metals missed by 0.4 eV per atom on average, and a compound carries its elements' errors in proportion.", "The formation energy leaves out zero-point energy, which matters with so much hydrogen, and in our tests those of compounds rich in N–H bonds lay 0.06 to 0.19 eV per atom below their measured enthalpies.", "The cohesive energy is relative to free atoms, and not to free molecules.", "An organic compound can lie far above the hull and still keep, since its bonds change only over high barriers.", "The groups are judged by their atoms' distances, and leave out bonds to metals.", "A label such as N1 counts that element's sites, in the structure's order.", "The formation energy is relative to N₂ molecules, H₂ molecules, fcc Cu, graphite, O₂ molecules and Cl₂ molecules.", "Our list of phases has no other structure of this formula, so none was compared.", "Without a U, the gap in r²SCAN+rVV10 of a compound with moments on an open d shell can be several times too narrow.", "r²SCAN+rVV10 can choose the wrong magnetic order, or give one to a crystal that really has none."], "caution": "Some of these results are doubtful; see the notes after them.", "structure": {"cell": {"a": 7.693, "b": 8.461, "c": 9.708, "alpha": 65.11, "beta": 66.81, "gamma": 64.48}, "sites": [["N", "2i", 0.0595, 0.1302, 0.7592], ["N", "2i", 0.1496, 0.7685, 0.9413], ["H", "2i", -0.0236, 0.967, 0.7005], ["H", "2i", 0.0446, 0.7102, 0.9663], ["H", "2i", 0.0585, 0.6643, 0.4282], ["H", "2i", 0.1175, 0.5972, 0.2619], ["H", "2i", 0.1729, 0.2981, 0.7826], ["H", "2i", 0.1841, 0.0312, 0.561], ["H", "2i", 0.2522, 0.671, 0.0013], ["H", "2i", 0.2525, 0.3501, 0.4856], ["H", "2i", 0.2732, 0.6977, 0.729], ["H", "2i", 0.3033, 0.8334, 0.2938], ["H", "2i", 0.3419, 0.8058, 0.1134], ["H", "2i", 0.3343, 0.0722, 0.7998], ["H", "2i", 0.3921, 0.8196, 0.7521], ["H", "2i", 0.4198, 0.6128, 0.2676], ["H", "2i", 0.4326, 0.1304, 0.5135], ["H", "2i", 0.455, 0.3027, 0.5558], ["Cu", "1a", 0, 0, 0], ["C", "2i", 0.1041, 0.7079, 0.2991], ["C", "2i", 0.1142, 0.9861, 0.6869], ["C", "2i", 0.2328, 0.1863, 0.732], ["C", "2i", 0.248, 0.809, 0.7708], ["C", "2i", 0.302, 0.7435, 0.2406], ["C", "2i", 0.3486, 0.2455, 0.5614], ["O", "2i", 0.0441, 0.3931, 0.1883], ["O", "2i", 0.2715, 0.1933, 0.0368], ["O", "2i", 0.2961, 0.131, 0.2914], ["O", "2i", 0.3827, 0.3829, 0.0843], ["Cl", "2i", 0.2489, 0.2747, 0.1501]], "relaxed_in": "r²SCAN+rVV10", "before_relaxation": {"source": "a measured one from the Crystallography Open Database", "space_group": "P-1", "cell": {"a": 8.093, "b": 8.744, "c": 9.769, "alpha": 65.29, "beta": 66, "gamma": 63.48}, "sites": [["N", "2i", 0.0661, 0.1209, 0.7616], ["N", "2i", 0.1336, 0.7719, 0.9419], ["H", "2i", 0.0135, 0.9682, 0.6855], ["H", "2i", 0.0467, 0.723, 0.9604], ["H", "2i", 0.0483, 0.6891, 0.4132], ["H", "2i", 0.1047, 0.6211, 0.2699], ["H", "2i", 0.1836, 0.2618, 0.7929], ["H", "2i", 0.2022, 0.0132, 0.5804], ["H", "2i", 0.2146, 0.6944, 0.0013], ["H", "2i", 0.2412, 0.3587, 0.5219], ["H", "2i", 0.2616, 0.7098, 0.7373], ["H", "2i", 0.2621, 0.8486, 0.2724], ["H", "2i", 0.3181, 0.7815, 0.1286], ["H", "2i", 0.3251, 0.0707, 0.7842], ["H", "2i", 0.3654, 0.8077, 0.7621], ["H", "2i", 0.371, 0.6457, 0.2837], ["H", "2i", 0.3834, 0.167, 0.5133], ["H", "2i", 0.4331, 0.2822, 0.5684], ["Cu", "1a", 0, 0, 0], ["C", "2i", 0.0878, 0.721, 0.2998], ["C", "2i", 0.1262, 0.9795, 0.6876], ["C", "2i", 0.2308, 0.1749, 0.7368], ["C", "2i", 0.2413, 0.8045, 0.7757], ["C", "2i", 0.2769, 0.752, 0.2408], ["C", "2i", 0.3312, 0.2528, 0.57], ["O", "2i", 0.0539, 0.3702, 0.2274], ["O", "2i", 0.2547, 0.2253, 0.0433], ["O", "2i", 0.3094, 0.1279, 0.2792], ["O", "2i", 0.3585, 0.39, 0.1074], ["Cl", "2i", 0.2444, 0.2806, 0.1608]]}}, "values": {"formation_energy_eV_per_atom": -0.205, "energy_above_hull_meV_per_atom": 435, "cohesive_energy_eV_per_atom": 3.87, "band_gap_eV": 1.52, "gap_is_direct": false, "least_direct_gap_eV": 3.05, "density_g_per_cm3": 1.64, "volume_Å3_per_atom": 8.47, "magnetic_order": "ferromagnetic", "kind_of_order_is_decided_in_this_method": false, "net_moment_μB_per_formula_unit": 1.0, "covalent_groups_of_non_metals_per_formula_unit": {"C6H16N2": 2, "ClO4": 2}, "dimensions_of_bonding": 0, "is_polar": false, "nearest_neighbours_Å": {"N–H": 1.02, "H–C": 1.09, "O–Cl": 1.45, "N–C": 1.48, "N–Cu": 1.99}, "neighbours": {"N1": "3 C (2 at 1.48 and 1 at 1.50 Å) and 1 Cu at 2.08 Å", "N2": "2 H at 1.02 Å (106° apart), 1 C at 1.48 Å and 1 Cu at 1.99 Å (C–N–Cu 111°)", "H1, H3, H4, H5, H6, H8, H9, H10, H11, H12, H13, H14, H15 and H16": "1 C at 1.09 to 1.10 Å", "H2 and H7": "1 N at 1.02 Å, facing 1 O at 2.12 to 2.22 Å (N–H···O 137 to 142°)", "Cu": "4 N (2 at 1.99 and 2 at 2.08 Å) [CuN₄ square, angles 85 to 95°]", "C1, C2, C3 and C4": "2 H at 1.09 to 1.10 Å (107 to 108° apart), 1 N at 1.48 to 1.50 Å and 1 C at 1.51 to 1.52 Å (N–C–C 108 to 116°)", "C5 and C6": "3 H at 1.09 Å and 1 C at 1.52 Å", "O1, O2, O3 and O4": "1 Cl at 1.45 Å", "Cl": "4 O at 1.45 Å"}, "lowest_mixture_of_other_formulas": [{"formula": "H2O", "space_group": "R-3", "share_of_atoms": 0.305, "formation_energy_eV_per_atom": -1.067, "structure_is_from": "the Materials Project"}, {"formula": "NH3·H2O", "space_group": "Pbca", "share_of_atoms": 0.237, "formation_energy_eV_per_atom": -0.675}, {"formula": "NH4Cl", "space_group": "P-43m", "share_of_atoms": 0.203, "formation_energy_eV_per_atom": -0.706, "structure_is_from": "the Materials Project"}, {"formula": "C", "share_of_atoms": 0.195}, {"formula": "CH4", "space_group": "I-43m", "share_of_atoms": 0.042, "formation_energy_eV_per_atom": -0.258, "structure_is_from": "the Materials Project"}, {"formula": "Cu", "share_of_atoms": 0.017}], "energy_above_that_mixture_meV_per_atom": 435}, "measured": ["Measured at an unlisted temperature: a = 8.093 Å, b = 8.744 Å, c = 9.769 Å, α = 65.29°, β = 66.00° and γ = 63.48° (Naumov et al., Inorganic Chemistry, 2006; COD 4332193). The relaxed volume is 7.7% smaller. In the measured cell, the relaxed fractional coordinates put the farthest atom 0.41 Å from its measured place. One Cl atom's 4 nearest O in the measured crystal lie at a mean of 1.40 Å, and in the relaxed one the same atoms lie at a mean of 1.45 Å. Either the calculation or the measurement may be at fault, since published coordinates are often much less sure than the cell."], "notes_on_the_results": {"notes": ["DFT reaches this structure both by itself and after a learned potential has taken the relaxation's first steps. No distortion of lower symmetry was looked for, except any that an order of spins or orbitals brings, so the crystal may be unstable against one.", "Another state ties with parallel spins, which are shown by convention.", "Its volume ends 8% smaller than in the measured structure from which it began. The calculation leaves out thermal and zero-point expansion.", "The strongest bonds, judged by their lengths, form separate CuC₁₂N₄H₃₂ and ClO₄ groups, and the shortest contact between those is H–H at 2.08 Å. That joins two of one kind of part, and not parts of different kinds. Between atoms other than H it is O–O at 2.81 Å.", "The magnetic order is undecided, since the lowest states are too close to rank with confidence. The spins lie 7.7 Å or more apart and hardly couple, so they would be paramagnetic at all but the lowest temperatures.", "The band gap runs from the top of the valence bands at the zone-boundary point k = (0, 0, 0.5) in the majority spin to the bottom of the conduction bands at the zone-boundary point k = (0.5, 0.5, 0.5) in the other. The least direct gap within one spin lies at the zone-boundary point k = (0.5, 0.5, 0.5). Here k is in the reciprocal axes of the conventional cell."]}, "run_times": {"relaxation_and_ground_state": ["The learned potential PET-MAD, first guess at the structure, which DFT may not use (59 atoms): 38 s on 4 vCPUs (AMD EPYC).", "r²SCAN+rVV10 single point, 17 runs: from 6 s (59 atoms, 12 k-points, light settings) to 19 s (118 atoms, 9 k-points, spin-polarised, light settings) on 16 vCPUs, summing to 3.3 min.", "r²SCAN+rVV10 relaxation, 5 runs (spin-polarised): from 31 s (59 atoms, 12 k-points, 11 steps) to 80 s (59 atoms, 3×3×3 k-mesh, 19 steps) on 16 vCPUs (AMD EPYC), summing to 4.2 min.", "r²SCAN+rVV10 single point with band energies, 2 runs (59 atoms, 80 k-points, spin-polarised): 46 s (bands at 22 k-points) and 58 s (bands at 104 k-points) on 16 vCPUs (AMD EPYC).", "Together these used 2.5 vCPU-hours."]}}